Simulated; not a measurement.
{"formula": "Ca3Cu2Al7", "space_group": "R-3m", "property": "surface energy and work function", "of": {"face": "(0 1 -1 2)", "termination": "2 Al, with Cu at 0.08 Å beneath it as cut"}, "method": {"name": "r²SCAN on a slab", "program": "dft", "known_error": "In our r²SCAN tests, work functions were 0.2 eV too low on average and up to 0.7 (37 faces of 16 crystals), and five elements' mean surface energies within 21% of measurement; compounds' are untested."}, "notes": ["The surface stress is rough: in our test on one face of a metal, it went from 0.8 to 1.9 N/m with the mesh and the thickness.", "The slab is bare and stoichiometric. A learned potential (PET-OMat) chose its cut and starting positions, from which r²SCAN relaxed it. A reconstruction may have been missed, and no other thickness was tried."], "structure": {"cell": {"a": 5.556, "c": 25.656}, "sites": [["Ca", "3a", 0, 0, 0], ["Ca", "6c", 0, 0, 0.1431], ["Cu", "6c", 0, 0, 0.3349], ["Al", "3b", 0, 0, 0.5], ["Al", "18h", 0.1649, 0.8351, 0.2566]], "relaxed_in": "r²SCAN", "starting_structure": "a calculated one from the Materials Project", "slab": {"atoms": 36, "thickness_A": 13.5, "surface_cell": {"a": 5.56, "b": 9.13, "gamma": 90.0}}}, "values": {"surface_energy_J_per_m2": 1.07, "work_function_eV": 3.58, "tensile_surface_stress_averaged_over_directions_N_per_m": 1.0, "outer_atoms_move_out_from_slab_middle_A": {"Al": -0.08}}, "ground_state": {"method": "r²SCAN", "program": "dft", "energy_above_hull_meV_per_atom": 3, "magnetic_order": "none"}, "notes_on_the_results": {"notes": ["The cut breaks 23.6 Ca–Al (3.26 to 3.40 Å), 7.9 Al–Al (2.75 Å), 7.9 Cu–Al (2.56 Å), 3.9 Ca–Ca (3.43 Å) and 3.9 Ca–Cu (3.21 Å) bonds per nm², for the two new faces together."]}, "run_times": {"this_property": ["The learned potential PET-OMat, first guess at the structure, which DFT may not use (12 atoms): 9 s on 4 vCPUs (AMD EPYC).", "The learned potential PET-OMat, screening and relaxations of candidate slabs, 3 runs (at most 112 atoms): from 94 s (1 face) to 3.2 min (13 faces) on 16 vCPUs, summing to 6.6 min.", "r²SCAN relaxation in a fixed cell, 5 runs (cell with vacuum): from 21 s (24 atoms, 49 k-points, 4 steps) to 99 s (72 atoms, 16 k-points, 5 steps) on 16 vCPUs (AMD EPYC), summing to 4.8 min.", "r²SCAN single point, 10 runs: from 20 s (24 atoms, 100 k-points, cell with vacuum) to 2.3 min (72 atoms, 30 k-points, cell with vacuum) on 16 vCPUs (AMD EPYC), summing to 10 min.", "Together these used 5.8 vCPU-hours.", "These runs were for 5 cuts of its faces together."]}}